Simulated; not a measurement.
{"formula": "CuF2", "space_group": "P2_1/c", "property": "refractive index and optical absorption", "method": {"name": "r²SCAN by independent particles, moved to HSE06's gap, without excitons, local fields, phonons or spin–orbit coupling", "program": "dft", "known_error": "We have no test on magnets, and in our tests on 54 other crystals with direct gaps over 1.2 eV, it missed the refractive index measured below the gap by 3% on average."}, "notes": ["The onsets share the error of HSE06's gap. In our tests on 44 magnetic insulators of 3d metals, HSE06 missed the measured gap, mostly an edge of absorption, by 0.7 eV on average, and was usually too wide.", "The remaining notes are on the crystal's structure and ground state.", "r²SCAN can choose the wrong magnetic order, or give one to a crystal that really has none."], "caution": "Some of these results are doubtful; see the notes after them.", "values": {"refractive_index_at_long_wavelengths": 1.62, "electronic_permittivity": 2.62, "refractive_index_at_589_nm": 1.64, "refractive_index_at_589_nm_by_polarisation": {"perpendicular to the bc plane": 1.57, "along b": 1.67, "along c": 1.7}, "birefringence_at_long_wavelengths": 0.115, "birefringence_at_589_nm": 0.126, "abbe_number": 32, "onset_of_direct_absorption_at_1_per_μm_eV": 4.88, "onset_above_band_gap_eV": 0.18, "onset_of_direct_absorption_at_10_per_μm_eV": 4.9, "direct_absorption_at_589_nm_per_μm": 0, "efficiency_of_an_ideal_solar_cell_0.5_μm_thick_by_direct_absorption_percent": 0.0}, "structure": {"cell": {"a": 3.331, "b": 4.528, "c": 5.303, "beta": 120.59}, "sites": [["Cu", "2a", 0, 0, 0], ["F", "4e", 0.2484, 0.1995, 0.7906]], "relaxed_in": "r²SCAN", "starting_structure": "a calculated one from the Open Quantum Materials Database"}, "ground_state": {"method": "r²SCAN", "program": "dft", "energy_above_hull_meV_per_atom": 0, "magnetic_order": "antiferromagnetic"}, "notes_on_the_results": {"notes": ["Every transition is moved up by 3.32 eV, which makes the least direct gap 4.88 eV, as in HSE06. The band gap in HSE06 is 4.70 eV, and without phonons nothing is absorbed between the two.", "The transition across r²SCAN's least direct gap is weak: its Kane energy 2|p|²/m is 0.04 eV, as a mean over polarisations. No transition at that point up to 3.0 eV higher has a mean Kane energy of 1 eV. But absorption is strong just above that gap, so the transition across the least direct gap doesn't describe the edge.", "The polarisations' onsets lie close together: their spread, from where one reaches 1 per μm to where all do, is 0.02 eV.", "Up to 12 eV, the mean ε₂, smoothed by 0.1 eV, has peaks of 2.1 at 5.0 eV, 2.5 at 6.3 eV, 2.5 at 6.7 eV and 1.9 at 9.4 eV.", "The shift exceeds the gap that it corrects, so the strength of the absorption near the edge is uncertain. Where that absorption is strong, the index is uncertain too, even at long wavelengths. In a magnet one shift for all transitions is crude, and those within an ion's own shell, which colour many such crystals, are missing.", "The remaining notes are on the crystal's structure and ground state.", "The crystal's relaxation began in space group Pnnm with 6 atoms in the primitive cell, and didn't keep that symmetry.", "Only estimates put some other structures of this formula higher, so one may still be lower. They rest partly on a stored DFT result in the DFT code's r²SCAN, and partly on a structure that a learned potential relaxed, and DFT didn't.", "Without a U, the gap in r²SCAN of a compound with moments on an open d shell can be several times too narrow."]}, "run_times": {"this_property": ["HSE06 single point with band energies (12 atoms, 75 k-points, bands at 10 k-points, spin-polarised): 31 s on 16 vCPUs (AMD EPYC).", "r²SCAN single point with independent-particle optics (12 atoms, 672 k-points, 168-point k-mesh for the optics, 99 bands, k·p interpolation between the k-points, spin-polarised): 35 s on 16 vCPUs (AMD EPYC).", "r²SCAN single point with independent-particle optics (12 atoms, 672 k-points, 1 k-point for the optics, 17 empty bands, spin-polarised): 65 s on 16 vCPUs (AMD EPYC).", "Together these used 35 vCPU-minutes."]}}